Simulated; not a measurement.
{"formula": "CePd6Bi", "space_group": "P4/mmm", "property": "Bader charges", "method": {"name": "r²SCAN, with Bader's analysis of the density", "program": "our DFT code", "known_error": "In our tests on over 100 crystals, our DFT code's and VASP's mean charges of an element differed by 0.01 e in the median, and by about 0.3 e at most, in perchlorates, where our DFT code's match a calculation with all the electrons."}, "notes": ["Sites are numbered by element in the order of the structure's list, and are given only where an element's atoms differ by 0.05 e or more.", "A Bader charge is not an oxidation state: in a salt it's usually smaller, and in an alloy it also counts how the atoms share the space.", "Our own script averages the atoms' charges, and gives any maximum of the density on a bond between two like atoms of a non-metal or metalloid to those atoms.", "Electrons between the atoms, as in an electride, count as an atom's unless the density has a maximum there.", "The values leave out spin–orbit coupling.", "The remaining notes are on the crystal's structure and ground state.", "r²SCAN leaves the 4f electron of trivalent Ce at the Fermi level, which can make an insulator a metal. A partly filled 4f shell has several states in r²SCAN, and a calculation can end in one that is up to 0.1 eV per atom above the lowest."], "caution": "The crystal's structure or ground state is in some doubt; see the notes after the results.", "structure": {"cell": {"a": 4.128, "c": 8.184}, "sites": [["Ce", "1a", 0, 0, 0], ["Pd", "1c", 0.5, 0.5, 0], ["Pd", "1d", 0.5, 0.5, 0.5], ["Pd", "4i", 0, 0.5, 0.2458], ["Bi", "1b", 0, 0, 0.5]], "relaxed_in": "r²SCAN", "starting_structure": "a calculated one from the Alexandria database"}, "values": {"mean_charges_e": {"Ce": 1.51, "Pd": -0.34, "Bi": 0.56}, "charges_of_unlike_sites_e": {"Pd1": -0.43, "Pd2": -0.25, "Pd3": -0.35}, "mean_basin_volumes_Å3": {"Ce": 16.6, "Pd": 17.2, "Bi": 19.6}}, "ground_state": {"method": "r²SCAN", "program": "our DFT code", "energy_above_hull_meV_per_atom": 21, "magnetic_order": "none"}, "notes_on_the_results": {"notes": ["The remaining notes are on the crystal's structure and ground state.", "The crystal lies 21 meV per atom above another structure of this formula, one from our own calculations in space group I4/mmm.", "Spin–orbit coupling takes the ground state's density of states at the Fermi level from 0.48 to 0.61 per eV per atom."]}, "run_times": {"this_property": ["Our DFT code, r²SCAN single point with Bader charges (8 atoms, 600 k-points): 56 s on 4 vCPUs (Intel Xeon)."]}}